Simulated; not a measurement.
{"material": "amorphous SiO₂/largely crystalline HfO₂ with an oxide layer of Gd, at 3.6×10¹⁴ cations/cm²", "family": "thinner and thicker dipole layers between amorphous silica and largely crystalline hafnia", "design": {"dopant": "Gd", "codopant": null, "share": 50, "cations": 4}, "added_cations_1e14_per_cm2": {"Gd": 3.63}, "method": "Learned potentials made this structure. NEP89 quenched the two films, and PET-MAD relaxed them, and then, with every mass set to 25 u, melted the middle of the stack at 5000 K, held it at 3200 K for 4.5 ps, cooled it to 1400 K in 9 ps and then to 100 K, and relaxed it. r²SCAN in VASP at 420 eV (PAW, Γ point, dipole correction) then relaxed it for up to 12 steps, towards 0.12 eV/Å. Atoms tagged 0 stayed where the potentials put them, and those tagged 2 moved as one body. A threshold shift is the vacuum step of a blank, which is the same stack with a layer of HfO₂, less this stack's. The learned potential is poor for open 4f shells, so it melted Y in place of Gd, and only the DFT relaxation tells the two apart. There Gd is trivalent, with its 4f electrons held in the core, so their levels are left out of the gap. Our DFT code has no PAW file of Eu, Gd or Yb with 4f in the core, so VASP calculated these cells. The undoped ones are our DFT code's. The blank's layer has as many cations as this one. What HSE06 adds to the blank is taken from a blank with eight. No cell was tested for whether bonds still join the silica to the hafnia.", "check_against_measurements": "At this dose the method failed its check. With La, Al and Y, mean shifts from the blank were 0.165 V off, where predicting no shift gives 0.166, though the three came out in the measured order. From the stack with no layer, which wasn't the check's zero, they were 0.05 V off. The measured values were interpolated or scaled from other doses, and the other elements and quantities are unchecked at this one. Measured with Gd alone, in other stacks: about −0.35 V from a cap of unknown dose, though +0.11 V without the gate's silicon overlayer (Caraveo-Frescas et al., Applied Physics Letters, 2012).", "limits": "There is no silicon channel, gate metal or fixed charge, and the layer was put at the interface by hand. The potentials have no explicit long-range electrostatics. PET-MAD's energies favour large dipoles more than r²SCAN's do, so it probably exaggerates differences between layers. The slab's free faces can set its gap. The melt's height is fixed by an assumed volume for each oxide, which the added thickness mostly repeats.", "note": "This is one small glass. Its step scatters from glass to glass by 0.6 to 1.2 V, depending on the layer, so only the mean of many is a prediction. A state's shares are of its weight inside VASP's PAW spheres, and another division would give other shares.", "zero_of_the_shifts": "The blank only adds HfO₂ to HfO₂, which should shift nothing, yet its vacuum step lies 0.21 ± 0.05 V from that of the stack with no layer, for an unknown cause. So the zero of these shifts is unsure by about that much, and those from the blank were mostly more negative than the measured ones.", "threshold_shift_of_all_cells_V": {"mean": -0.266, "standard_error": 0.08, "cells": 127, "mean_from_the_stack_with_no_layer": -0.051}, "r2SCAN": {"vacuum_step_hafnia_less_silica_eV": -1.359, "slab_gap_eV": 4.068, "highest_filled_state_shares": {"O": 0.91, "Si": 0.0, "Hf": 0.07, "Gd": 0.02}, "lowest_empty_state_shares": {"O": 0.14, "Si": 0.0, "Hf": 0.86, "Gd": 0.0}, "threshold_shift_V": -0.888, "largest_force_left_eV_per_angstrom": 0.204, "dopants": {"Gd": {"effective_coordination_number": 4.49, "oxygen_bond_angstrom": 2.255, "share_of_its_oxygens_on_Si": 0.68, "share_of_its_oxygens_on_Hf": 0.63}}, "Si_O_Si_bridges": 40, "oxygens_on_one_Si": 16, "O_O_bonds": 0}, "structure_from_the_learned_potentials": {"cell_angstrom": [10.5, 10.5, 28.0], "elements": "O O O O Si Si O Si Si Si Si O O Si O O O O Si O O O Si O O O Si Si O Si Si Si Si O O O O Si O O O Si O Si O O O O Si O O O O O O Si Si O Si O O O O O Si O O O O Si O O Hf O O O O O O O O O O O O O O Hf O Hf O Hf O O Hf O O O O O Hf Hf O Hf O O O O O Hf O Hf Hf Hf O Hf O Hf O Hf O O O O O O Hf Hf Hf O Hf O O O Hf Hf Hf O O O O Hf Hf O O Gd Gd O O Gd O O Gd O", "tags": "1110011010111111010010010010010001010111011110111000001101001110101001011121111211222112221122121211212122222221122212121212111222121121211211121111111111", "positions_angstrom": [[1.917, 3.508, 11.042], [5.551, 9.958, 18.091], [1.831, 4.257, 15.659], [1.158, 9.436, 7.427], [10.282, 9.322, 8.233], [7.389, 3.539, 16.301], [2.044, 4.982, 13.169], [3.871, 9.848, 6.741], [10.203, 2.686, 13.568], [7.702, 5.45, 6.693], [4.28, 0.056, 9.534], [4.282, 6.682, 11.185], [0.864, 5.892, 11.103], [9.435, 0.203, 15.399], [3.875, 3.175, 13.017], [6.596, 4.37, 15.152], [6.388, 6.367, 6.494], [7.655, 1.339, 10.525], [8.786, 3.986, 9.086], [4.925, 8.612, 6.571], [10.343, 4.31, 9.385], [4.45, 1.598, 9.063], [5.206, 7.167, 7.254], [8.279, 9.747, 14.808], [5.641, 7.363, 8.819], [8.546, 9.056, 5.653], [3.949, 7.209, 12.687], [4.771, 2.083, 7.55], [7.656, 3.997, 5.958], [1.256, 4.66, 10.082], [1.164, 9.407, 5.815], [3.706, 4.853, 8.15], [9.131, 0.048, 6.056], [4.852, 4.945, 9.32], [3.899, 6.18, 7.214], [8.153, 3.826, 10.567], [9.299, 10.493, 7.686], [8.028, 2.513, 11.558], [9.423, 7.485, 11.769], [4.653, 8.644, 12.889], [9.624, 7.906, 7.773], [9.49, 8.973, 11.113], [3.695, 10.397, 11.051], [6.892, 10.435, 10.728], [5.819, 10.042, 9.601], [0.422, 7.996, 5.407], [1.343, 2.428, 13.42], [6.761, 6.128, 10.952], [5.443, 6.29, 10.079], [3.931, 3.467, 7.318], [6.352, 2.299, 7.417], [4.395, 0.877, 6.506], [0.125, 0.099, 5.35], [2.744, 9.601, 5.556], [6.086, 0.16, 12.144], [2.378, 3.485, 12.626], [9.46, 7.758, 6.137], [9.918, 9.762, 12.455], [7.792, 2.586, 6.764], [8.871, 6.288, 5.917], [7.027, 2.935, 12.715], [7.962, 9.263, 10.679], [9.745, 1.639, 14.706], [8.246, 1.367, 5.774], [4.545, 10.186, 12.46], [8.867, 2.793, 7.975], [9.001, 3.933, 16.402], [2.251, 5.004, 8.848], [7.91, 5.144, 8.298], [1.293, 6.301, 12.626], [3.472, 9.816, 8.329], [10.45, 9.29, 9.84], [3.363, 5.85, 15.799], [2.332, 7.53, 12.64], [1.47, 9.52, 22.648], [5.611, 2.019, 18.542], [0.198, 9.098, 18.21], [8.389, 2.201, 18.926], [3.124, 7.058, 18.408], [6.712, 6.022, 22.65], [0.214, 6.648, 13.824], [6.936, 1.972, 16.155], [1.784, 7.77, 20.831], [9.527, 9.525, 22.598], [9.524, 6.03, 22.605], [0.351, 2.684, 18.837], [9.348, 6.918, 16.42], [5.565, 0.773, 22.219], [4.314, 4.28, 20.638], [8.156, 6.026, 21.128], [8.296, 9.773, 19.008], [5.121, 7.653, 18.468], [4.314, 0.773, 20.632], [7.04, 4.275, 20.835], [9.352, 4.122, 18.511], [7.039, 0.774, 20.834], [3.113, 9.675, 16.517], [4.27, 6.032, 22.596], [5.616, 5.931, 19.124], [8.68, 5.989, 19.046], [5.568, 4.274, 22.222], [1.921, 3.147, 17.454], [7.038, 7.774, 20.837], [5.119, 4.051, 18.676], [1.788, 0.773, 20.83], [9.567, 0.774, 20.644], [9.526, 2.524, 22.599], [6.713, 9.524, 22.65], [1.785, 4.276, 20.825], [2.902, 9.522, 21.114], [4.271, 9.525, 22.587], [10.229, 0.75, 18.566], [3.922, 0.705, 18.127], [0.322, 0.772, 22.225], [9.566, 4.276, 20.645], [5.564, 7.773, 22.223], [3.792, 4.467, 17.282], [0.322, 4.273, 22.226], [1.175, 1.219, 17.095], [0.32, 7.771, 22.229], [2.858, 9.699, 19.026], [1.469, 6.019, 22.649], [1.723, 6.922, 16.05], [1.469, 2.526, 22.642], [9.526, 2.306, 12.147], [0.258, 9.74, 15.146], [9.496, 8.39, 13.868], [2.905, 6.024, 21.117], [8.155, 9.524, 21.126], [4.272, 2.525, 22.586], [2.006, 8.433, 17.56], [6.713, 2.524, 22.646], [0.519, 4.871, 17.671], [7.098, 7.803, 17.633], [8.157, 2.524, 21.125], [8.968, 7.833, 18.291], [2.904, 2.525, 21.112], [3.133, 2.542, 18.991], [3.541, 1.851, 16.416], [9.567, 7.771, 20.644], [7.909, 7.082, 13.932], [0.096, 5.376, 15.667], [7.098, 0.779, 18.012], [4.314, 7.772, 20.634], [9.018, 0.544, 16.945], [6.959, 6.6, 15.806], [2.255, 0.581, 15.151], [4.058, 0.556, 13.719], [4.901, 6.968, 16.521], [8.259, 5.699, 12.288], [6.974, 4.211, 17.732], [9.85, 4.229, 13.923], [5.489, 2.407, 14.124], [4.256, 6.287, 13.99]]}, "structure_after_r2SCAN": {"cell_angstrom": [10.5, 10.5, 28.0], "elements": "O O O O Si Si O Si Si Si Si O O Si O O O O Si O O O Si O O O Si Si O Si Si Si Si O O O O Si O O O Si O Si O O O O Si O O O O O O Si Si O Si O O O O O Si O O O O Si O O Hf O O O O O O O O O O O O O O Hf O Hf O Hf O O Hf O O O O O Hf Hf O Hf O O O O O Hf O Hf Hf Hf O Hf O Hf O Hf O O O O O O Hf Hf Hf O Hf O O O Hf Hf Hf O O O O Hf Hf O O Gd Gd O O Gd O O Gd O", "tags": "1110011010111111010010010010010001010111011110111000001101001110101001011121111211222112221122121211212122222221122212121212111222121121211211121111111111", "positions_angstrom": [[1.938, 3.601, 11.043], [5.525, 10.095, 17.798], [1.675, 4.197, 15.439], [1.158, 9.436, 7.427], [10.282, 9.322, 8.233], [7.352, 3.65, 15.956], [2.201, 5.096, 13.184], [3.871, 9.848, 6.741], [10.291, 2.712, 13.38], [7.702, 5.45, 6.693], [4.32, 0.042, 9.488], [4.222, 6.674, 11.085], [1.075, 6.035, 11.059], [9.397, 0.26, 15.211], [3.96, 3.23, 12.946], [6.721, 4.386, 14.652], [6.388, 6.367, 6.494], [7.854, 1.168, 10.409], [8.786, 3.986, 9.086], [4.925, 8.612, 6.571], [10.312, 4.386, 9.474], [4.45, 1.598, 9.063], [5.206, 7.167, 7.254], [8.195, 9.836, 14.671], [5.641, 7.363, 8.819], [8.546, 9.056, 5.653], [4.089, 7.193, 12.608], [4.771, 2.083, 7.55], [7.656, 3.997, 5.958], [1.267, 4.741, 10.084], [1.164, 9.407, 5.815], [3.706, 4.853, 8.15], [9.131, 0.048, 6.056], [4.866, 4.911, 9.29], [3.899, 6.18, 7.214], [8.082, 3.718, 10.498], [9.299, 10.493, 7.686], [8.175, 2.367, 11.423], [9.348, 7.248, 11.653], [4.878, 8.584, 12.771], [9.624, 7.906, 7.773], [9.432, 8.747, 11.058], [3.735, 10.288, 10.982], [6.961, 10.346, 10.612], [5.867, 10.057, 9.475], [0.422, 7.996, 5.407], [1.432, 2.482, 13.325], [6.694, 6.039, 10.951], [5.429, 6.261, 10.039], [3.931, 3.467, 7.318], [6.352, 2.299, 7.417], [4.395, 0.877, 6.506], [0.125, 0.099, 5.35], [2.744, 9.601, 5.556], [6.13, 0.175, 12.006], [2.463, 3.56, 12.591], [9.46, 7.758, 6.137], [9.835, 9.563, 12.399], [7.792, 2.586, 6.764], [8.871, 6.288, 5.917], [7.222, 2.702, 12.637], [7.903, 9.074, 10.612], [9.802, 1.663, 14.502], [8.246, 1.367, 5.774], [4.63, 10.106, 12.345], [8.867, 2.793, 7.975], [8.939, 4.058, 16.196], [2.251, 5.004, 8.848], [7.91, 5.144, 8.298], [1.386, 6.404, 12.599], [3.472, 9.816, 8.329], [10.417, 9.214, 9.838], [3.236, 5.713, 15.424], [2.488, 7.581, 12.76], [1.402, 9.621, 22.341], [5.538, 2.136, 18.257], [0.164, 9.101, 17.98], [8.222, 2.428, 18.679], [2.956, 6.972, 18.426], [6.644, 6.122, 22.344], [0.239, 6.705, 13.72], [6.941, 2.064, 15.924], [1.716, 7.87, 20.524], [9.46, 9.626, 22.292], [9.456, 6.13, 22.299], [0.266, 2.691, 18.52], [9.372, 7.099, 16.122], [5.497, 0.873, 21.913], [4.247, 4.38, 20.331], [8.089, 6.126, 20.822], [8.247, 9.857, 18.702], [4.977, 7.681, 18.259], [4.247, 0.873, 20.326], [6.972, 4.375, 20.528], [9.355, 4.186, 18.282], [6.971, 0.874, 20.528], [3.054, 9.549, 16.305], [4.203, 6.133, 22.289], [5.536, 5.991, 18.856], [8.598, 6.063, 18.717], [5.501, 4.374, 21.916], [1.851, 3.147, 17.206], [6.971, 7.874, 20.531], [4.997, 4.12, 18.364], [1.72, 0.873, 20.524], [9.499, 0.874, 20.338], [9.458, 2.624, 22.293], [6.646, 9.624, 22.344], [1.717, 4.377, 20.519], [2.835, 9.622, 20.808], [4.204, 9.625, 22.281], [10.261, 0.686, 18.326], [3.875, 0.749, 17.879], [0.254, 0.872, 21.919], [9.498, 4.377, 20.339], [5.496, 7.874, 21.917], [3.673, 4.468, 16.949], [0.255, 4.373, 21.92], [1.269, 1.142, 16.984], [0.252, 7.871, 21.922], [2.86, 9.691, 18.756], [1.401, 6.119, 22.342], [1.702, 6.835, 15.886], [1.401, 2.626, 22.335], [9.716, 2.285, 11.927], [0.174, 9.738, 15.037], [9.366, 8.321, 13.884], [2.837, 6.124, 20.811], [8.087, 9.624, 20.82], [4.204, 2.625, 22.28], [1.96, 8.33, 17.401], [6.645, 2.624, 22.34], [0.493, 4.938, 17.471], [6.94, 7.826, 17.348], [8.089, 2.624, 20.819], [8.827, 7.895, 17.954], [2.836, 2.626, 20.806], [3.098, 2.645, 18.718], [3.532, 1.825, 16.162], [9.499, 7.871, 20.338], [7.779, 7.113, 13.826], [0.038, 5.437, 15.503], [7.06, 0.922, 17.788], [4.246, 7.873, 20.328], [9.028, 0.704, 16.745], [6.562, 6.577, 15.542], [2.226, 0.476, 14.945], [4.08, 0.462, 13.576], [4.545, 6.982, 16.366], [8.112, 5.51, 12.364], [6.67, 4.437, 17.206], [9.894, 4.248, 13.712], [5.569, 2.219, 13.931], [4.538, 6.262, 13.867]]}, "run_times": ["melt and quench of 2 cells with the learned potential PET-MAD, 64 runs (154 atoms): 1,945 to 4,539 s each on 4 vCPUs (AMD EPYC, Intel Xeon).", "r²SCAN relaxation in VASP, 128 runs (154 atoms): 628 to 22,147 s each on 16 vCPUs (AMD EPYC, Intel Xeon).", "HSE06 single point in VASP, 4 runs (154 atoms): 990 to 1,889 s each on 16 vCPUs (AMD EPYC)."]}